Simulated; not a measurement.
{"formula": "CdZnSeS", "space_group": "P3m1", "property": "relaxed structure and formation energy", "method": {"name": "r²SCAN", "program": "dft", "known_error": "On compounds other than oxides and halides in our tests, it missed measured formation enthalpies by 0.06 eV per atom and volumes by 1.6% on average. Its competing phases and elements may have used one too. Put on one zero, their energies agreed within 0.13 meV per atom in nine of ten, but about one magnetic run in fifty ended in another state."}, "notes": ["A learned potential took the relaxation's first steps, and DFT finished it. No distortion of lower symmetry was looked for, except any that an order of spins or orbitals brings, so the crystal may be unstable against one.", "The hull is built from a list of measured and predicted phases of these elements, in the same method. Most of those were relaxed by a learned potential and then loosely by DFT, which in a few left the potential's cell as it was.", "The gap in r²SCAN is typically 20 to 30% too narrow, by our tests."], "values": {"formation_energy_eV_per_atom": -0.832, "energy_above_hull_meV_per_atom": 41, "cohesive_energy_eV_per_atom": 2.84, "band_gap_eV": 1.7, "gap_is_direct": true, "least_direct_gap_eV": 1.7, "density_g_per_cm3": 4.99, "volume_Å3_per_atom": 24.04, "magnetic_order": "none", "dimensions_of_bonding": 3, "is_polar": true, "nearest_neighbours_Å": {"Zn–S": 2.33, "Zn–Se": 2.48, "Cd–S": 2.53}, "neighbours": {"Cd": "3 S at 2.53 Å and 1 Se at 2.65 Å [CdS₃Se tetrahedron]", "Zn": "1 S at 2.33 Å and 3 Se at 2.48 Å [ZnSSe₃ tetrahedron]", "Se": "3 Zn at 2.48 Å and 1 Cd at 2.65 Å", "S": "1 Zn at 2.33 Å and 3 Cd at 2.53 Å"}, "lowest_mixture_of_other_formulas": [{"formula": "CdSe", "space_group": "P6_3mc", "share_of_atoms": 0.5, "formation_energy_eV_per_atom": -0.765, "structure_is_from": "the Materials Project"}, {"formula": "ZnS", "space_group": "F-43m", "share_of_atoms": 0.5, "formation_energy_eV_per_atom": -0.982, "structure_is_from": "the Materials Project"}], "energy_above_that_mixture_meV_per_atom": 41}, "measured": ["Measured on Cd0.5Zn0.5S0.5Se0.5 (wurtzite, P63mc): band gap 2.43 eV (film, 300 K, optical transmission).", "Measured on Cd0.5Zn0.5S0.5Se0.5 (wurtzite, P63mc): band gap 2.45 eV (film, 300 K, optical transmission)."], "structure": {"cell": {"a": 4.074, "c": 6.691}, "sites": [["Cd", "1a", 0, 0, 0], ["Zn", "1b", "1/3", "2/3", 0.4852], ["Se", "1a", 0, 0, 0.6043], ["S", "1b", "1/3", "2/3", 0.1374]], "relaxed_in": "r²SCAN", "before_relaxation": {"source": "a calculated one from the Open Quantum Materials Database", "space_group": "P3m1", "cell": {"a": 4.119, "c": 6.726}, "sites": [["Cd", "1a", 0, 0, 0], ["Zn", "1b", "1/3", "2/3", 0.4835], ["Se", "1a", 0, 0, 0.6016], ["S", "1b", "1/3", "2/3", 0.1342]]}}, "notes_on_the_results": {"notes": ["Through its 1 Se and 3 S, Cd shares corners with 6 Cd (Cd–S–Cd 108°) and 6 Zn. Through its 3 Se and 1 S, Zn shares corners with 6 Cd and 6 Zn (Zn–Se–Zn 110°).", "The formation energy is relative to hcp Cd, hcp Zn, trigonal Se and orthorhombic S₈.", "Another structure of this formula, one from the Materials Project in space group P3m1 too but with its atoms arranged differently, lies 46 meV per atom above the crystal.", "No moments survive from a start with parallel spins.", "The band gap is direct, at Γ."]}, "run_times": {"relaxation_and_ground_state": ["The learned potential PET-MAD, first guess at the structure, which DFT may not use (4 atoms): 12 s on 4 vCPUs (Intel Xeon).", "r²SCAN single point, 2 runs (4 atoms): 5 s (450 k-points) and 10 s (144 k-points, spin-polarised) on 4 vCPUs (AMD EPYC).", "r²SCAN relaxation (4 atoms, 144 k-points, 4 steps): 9 s on 4 vCPUs (AMD EPYC).", "r²SCAN single point with band energies, 2 runs (4 atoms, 144 k-points): 6 s (bands at 4 k-points) and 10 s (bands at 82 k-points) on 4 vCPUs.", "Together these used 3.5 vCPU-minutes."]}}